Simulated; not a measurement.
{"formula": "Bi3AsS6", "space_group": "Cmc2_1", "property": "refractive index and optical absorption", "method": {"name": "r²SCAN+rVV10 by independent particles, moved to HSE06's gap, without excitons, local fields, phonons or spin–orbit coupling", "program": "dft", "known_error": "In our tests on 54 crystals with direct gaps over 1.2 eV, it missed the refractive index measured below the gap by 3% on average, while Abbe numbers were about a quarter too high, and absorption near the edge was often only half the measured."}, "notes": ["Local fields, which are strong in a molecule or a molecular ion, would lower the index most along its bonds, and can halve the birefringence.", "The onsets share the error of HSE06's gap. In our tests on 56 compounds of Tl, Pb or Bi, HSE06 without spin–orbit coupling missed the measured gap by 0.5 eV on average, and was usually too wide.", "Coordinates of k are in the reciprocal axes of the conventional cell.", "The remaining notes are on the crystal's structure and ground state.", "Without spin–orbit coupling, the gap in r²SCAN+rVV10 of a compound of Pb, Bi or Po can be far wider than the real one, as it is in PbTe and Bi₂Te₃.", "With spin–orbit coupling a gap in r²SCAN+rVV10 is usually too narrow, so it needn't be nearer the real one than the gap without."], "caution": "Some of these results are doubtful; see the notes after them.", "values": {"refractive_index_at_long_wavelengths": 3.35, "electronic_permittivity": 11.2, "refractive_index_at_589_nm": 4.46, "refractive_index_at_589_nm_by_polarisation": {"along a": 4.05, "along b": 4.48, "along c": 4.81}, "birefringence_at_long_wavelengths": 0.185, "birefringence_at_589_nm": 0.759, "abbe_number": null, "onset_of_direct_absorption_at_1_per_μm_eV": 2.08, "onset_above_band_gap_eV": 0.13, "onset_of_direct_absorption_at_10_per_μm_eV": 2.21, "direct_absorption_at_589_nm_per_μm": 5.4, "efficiency_of_an_ideal_solar_cell_0.5_μm_thick_by_direct_absorption_percent": 19.4}, "structure": {"cell": {"a": 10.864, "b": 13.618, "c": 6.904}, "sites": [["Bi", "4a", 0, 0.1069, 0], ["Bi", "8b", 0.192, 0.3888, 0.025], ["As", "4a", 0, 0.3324, 0.5966], ["S", "4a", 0, 0.2688, 0.2079], ["S", "4a", 0, 0.4721, 0.8176], ["S", "8b", 0.1556, 0.2451, 0.7356], ["S", "8b", 0.169, 0.0266, 0.2393]], "relaxed_in": "r²SCAN+rVV10", "starting_structure": "a calculated one from the Alexandria database"}, "ground_state": {"method": "r²SCAN+rVV10", "program": "dft", "energy_above_hull_meV_per_atom": 89, "magnetic_order": "none"}, "notes_on_the_results": {"notes": ["Every transition is moved up by 0.38 eV, which makes the least direct gap 2.08 eV, as in HSE06. The band gap in HSE06 is 1.95 eV, and without phonons nothing is absorbed between the two.", "The transition across r²SCAN+rVV10's least direct gap, at a point near k = (0, 0.58, 0.28), is allowed: its Kane energy 2|p|²/m is 1.09 eV, as a mean over polarisations (0.00 along a, 1.3 along b and 2.0 along c).", "The polarisations' onsets lie close together: their spread, from where one reaches 1 per μm to where all do, is 0.05 eV.", "Up to 9 eV, the mean ε₂, smoothed, has a peak of 18 at 3.6 eV.", "Light of 589 nm lies above the direct gap, so the index there is the real part of a complex one, which we haven't tested and which can change fast with the wavelength. The mean index rises by 0.5828 from 656 to 486 nm, for an Abbe number of 5.9, which doesn't count, since the crystal absorbs at or near those wavelengths.", "Sunlight (AM1.5G) offers 15.8 mA/cm² above the band gap of 1.95 eV, of which a film 500 nm thick on a mirror, with no reflection at its front, absorbs 12.9 by direct transitions. With only the radiative loss of a perfect absorber with that gap, a film's efficiency would be 19.4%.", "Spin–orbit coupling, which is left out, narrows the least direct gap by 0.64 eV, and may move the onsets by as much. The absorption at 589 nm could then be much stronger. A solar cell's efficiency could be far from this one."]}, "run_times": {"this_property": ["HSE06 single point with band energies (20 atoms, 36 k-points, bands at 8 k-points): 60 s on 32 vCPUs (AMD EPYC).", "r²SCAN+rVV10 single point with independent-particle optics, 2 runs (20 atoms, 36 k-points): 1.9 min (1 k-point for the optics, 36 empty bands) and 28 min (93 empty bands) on 4 vCPUs (AMD EPYC).", "Together these used 2.5 vCPU-hours."]}}